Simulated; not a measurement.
{"formula": "GaCm3Br3", "space_group": "Pm-3m", "property": "magnetic ordering temperature, exchange couplings and magnons", "method": {"name": "r²SCAN linear response, with a classical Monte Carlo", "program": "The DFT code and UppASD 6.0.2", "known_error": "Our tests had too few crystals with such spins to give its error, but a weak ferromagnet's temperature can be over ten times too high."}, "notes": ["These values belong to the calculated collinear order, which may well not be the real one, and another order would have others.", "The spins are turned slightly, with all the electrons free to relax, and the energy is mapped on E = −Σ J e·e over pairs of unit vectors, so a positive J favours parallel spins.", "The response is on a k-mesh of 216 points, with 152 empty bands and a smearing of 0.1 eV.", "The Curie–Weiss temperature is much rougher than an ordering temperature, and can have the wrong sign where couplings compete.", "The remaining notes are on the crystal's structure and ground state.", "Nearly all the compounds of Cm from which the hull is built are copies of like elements' compounds, so a missing competing phase is likelier than usual.", "Without a U, r²SCAN+rVV10 can turn an insulating oxide or halide with moments into a metal."], "caution": "Some of these results are doubtful; see the notes after them.", "values": {"neel_temperature_K": null}, "structure": {"cell": {"a": 5.882}, "sites": [["Ga", "1a", 0, 0, 0], ["Cm", "3d", 0.5, 0, 0], ["Br", "3c", 0, 0.5, 0.5]], "relaxed_in": "r²SCAN+rVV10", "starting_structure": "a calculated one, made by putting other elements into a structure from the Materials Project or the Crystallography Open Database, with its cell estimated from like compounds, by learned potentials and a fit to DFT's volumes"}, "ground_state": {"method": "r²SCAN+rVV10", "program": "dft", "energy_above_hull_meV_per_atom": 50, "magnetic_order": "antiferromagnetic"}, "notes_on_the_results": {"notes": ["Because of the f moments of Cm, none of the figures below is given as a value.", "An oxide or a halide without a gap is often a false metal, whose couplings can be far from the real crystal's.", "In this calculation it is a metal. Its spins are Cm 7.03 μB, with what they induce around them. Spin–orbit coupling is left out, and the functional describes the f moments of Cm badly, so what follows may be far from the truth.", "The chief couplings in meV, each with the first atom's number of such neighbours and how their spins lie: Cm–Cm −4.11 (8 at 4.16 Å, half opposed), −5.92 (2 at 5.88 Å, opposed), −3.22 (4 at 5.88 Å, opposed), +1.06 (12 at 7.20 Å, 67% opposed), +0.24 (4 at 7.20 Å, parallel), −0.65 (4 at 8.32 Å, parallel), −0.09 (8 at 8.32 Å, parallel), −1.20 (8 at 9.30 Å, opposed), −0.77 (8 at 9.30 Å, parallel).", "All of one atom's couplings add up to: Cm +26.8 meV. In such a sum each counts as positive where it favours this order. The model fades them out between 7 and 14 Å, and each sum is of the faded ones, though the chief couplings are given whole. Pairs that the crystal's symmetry relates have different couplings in this order, which no Heisenberg model on a rigid lattice would give. One cause may be that the order strains the cell, so that the pairs' lengths differ from those listed by up to 0.03 Å. The couplings are therefore averaged for all but the magnons, and then add up to: Cm +23.1 meV. In the model, parallel spins lie 42 meV per spin above this order, with the structure held.", "In the model this order is stable against every small turn, so no spiral, canting or other order lies lower.", "In a classical Monte Carlo (UppASD) it orders at 53 K, against 90 K in mean field. Couplings that oppose this order cancel 59% of those that favour it. The Monte Carlo's figure is sensitive to errors in that share. The Curie–Weiss temperature is −236 K.", "Magnons, by UppASD's linear spin-wave theory without anisotropy: their band is 10.0 meV wide, and long waves travel at 5.5 km/s. The higher magnons would be broadened by the electrons' spin flips.", "The remaining notes are on the crystal's structure and ground state.", "In its magnetic order, a distortion strains the crystal by up to 0.6%, which is averaged out in the structure that is given.", "r²SCAN+rVV10 can choose the wrong magnetic order in a metal."]}, "run_times": {"this_property": ["r²SCAN single point (14 atoms, 50 k-points, spin-polarised, light settings): 18 s on 4 vCPUs (Intel Xeon).", "r²SCAN single point with exchange couplings (14 atoms, 6×6×6 k-mesh, spin-polarised): 17 min on 16 vCPUs (AMD EPYC).", "UppASD, classical Heisenberg Monte Carlo temperature scan with the model's ground state and spin waves (6 spins and 504 couplings per cell, supercells of some thousands of spins): 24 s on 16 vCPUs (AMD EPYC).", "Together these used 4.6 vCPU-hours."]}}